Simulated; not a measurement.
{"formula": "Co2SbTe", "space_group": "P-6m2", "property": "relaxed structure and formation energy", "method": {"name": "r²SCAN", "program": "our DFT code", "known_error": "On magnetic metals in our tests, it missed measured formation enthalpies by 0.08 eV per atom and volumes by 2% on average. Its competing phases and elements may have used any of our builds. Put on one zero, their energies agreed within 0.13 meV per atom in nine of ten, but about one magnetic run in fifty ended in another state."}, "notes": ["A learned potential took the relaxation's first steps, and DFT finished it. No distortion of lower symmetry was looked for, except any that an order of spins or orbitals brings, so the crystal may be unstable against one.", "The values with spin–orbit coupling rest on a further run, with no atom moved and the spins started along c. All the others leave it out.", "The hull is built from a list of measured and predicted phases of these elements, in the same method. Most of those were relaxed by a learned potential and then loosely by DFT, which in a few left the potential's cell as it was.", "In our tests the cohesive energies of 22 transition metals missed by 0.4 eV per atom on average, and a compound carries its elements' errors in proportion.", "The states at the Fermi level are averaged over about 0.1 eV.", "Our list of phases has no other structure of this formula, so none was compared.", "r²SCAN can give a metal moments that are too large, or that the real one lacks, and can choose the wrong order.", "r²SCAN puts the magnetic metals Cr, Fe and Co too low in energy beside many of their compounds, so this crystal's energy above the hull may be too high."], "structure": {"cell": {"a": 4.084, "c": 5.059}, "sites": [["Co", "2g", 0, 0, 0.2424], ["Sb", "1c", "1/3", "2/3", 0], ["Te", "1f", "2/3", "1/3", 0.5]], "relaxed_in": "r²SCAN", "before_relaxation": {"source": "a calculated one from the Materials Project", "space_group": "P-6m2", "cell": {"a": 3.898, "c": 5.247}, "sites": [["Co", "2g", 0, 0, 0.2505], ["Sb", "1c", "1/3", "2/3", 0], ["Te", "1f", "2/3", "1/3", 0.5]]}}, "values": {"formation_energy_eV_per_atom": -0.02, "energy_above_hull_meV_per_atom": 114, "cohesive_energy_eV_per_atom": 3.59, "band_gap_eV": 0.0, "states_at_fermi_level_per_eV_per_atom": 0.52, "unenhanced_sommerfeld_coefficient_mJ_per_K2_per_mol_of_atoms": 1.23, "density_g_per_cm3": 8.34, "volume_Å3_per_atom": 18.27, "magnetic_order": "ferromagnetic", "kind_of_order_is_decided_in_this_method": true, "net_moment_μB_per_formula_unit": 2.68, "formation_energy_with_spin_orbit_eV_per_atom": -0.015, "band_gap_with_spin_orbit_eV": 0.0, "states_at_fermi_level_with_spin_orbit_per_eV_per_atom": 0.52, "dimensions_of_bonding": 3, "is_polar": false, "nearest_neighbours_Å": {"Co–Co": 2.45, "Co–Sb": 2.66, "Co–Te": 2.69}, "neighbours": {"Co": "2 Co at 2.45 and 2.61 Å, 3 Sb at 2.66 Å and 3 Te at 2.69 Å", "Sb": "6 Co at 2.66 Å", "Te": "6 Co at 2.69 Å"}, "lowest_mixture_of_other_formulas": [{"formula": "CoSbTe", "space_group": "Pmn2_1", "share_of_atoms": 0.75, "formation_energy_eV_per_atom": -0.179, "structure_is_by_analogy": true}, {"formula": "Co", "share_of_atoms": 0.25}], "energy_above_that_mixture_meV_per_atom": 114}, "repeats": [{"of": "relaxation and ground state", "report": ["VASP relaxed Co₂SbTe again in r²SCAN, from our DFT code's structure but with its own starting spins, with VASP's own PAW files and energies of the elements. Our DFT code's values are in brackets.", "It has space group P-6m2, with a = 4.085 Å (4.084 Å), c = 5.060 Å (5.059 Å), and no atom shifted by more than 0.002 Å within the cell.", "Formation energy: −0.021 eV per atom (−0.020).", "Volume: 18.28 Å³ per atom (18.27).", "Gap: 0.00 eV (0.00).", "Net moment: 2.65 μB per formula unit (2.68).", "Largest site moment: 1.50 μB (1.50).", "Magnetism: ferromagnetic, with a net moment of 2.65 μB per formula unit (μ₀M = 0.423 T). The moments within atomic spheres, whose radii are about 0.4 of each atom's shortest bond and so grow with it, are Co 1.50, Sb −0.11 μB.", "This is the lowest state found from ten collinear starts. On the structure relaxed from parallel spins, rougher runs with fewer k-points give the states these energies in meV per Co, by the share of Co–Co pairs that are opposed: parallel, 0; none at 2.44 Å, none at 2.61 Å and 1/3 at 4.09 Å, +44; none at 2.44 Å, all at 2.61 Å and none at 4.09 Å, +62; none at 2.44 Å, all at 2.61 Å and 2/3 at 4.09 Å, +80; all at 2.44 Å, none at 2.61 Å and 2/3 at 4.09 Å, +94. With each relaxed and with the full k-points, the best other state (all at 2.44 Å, all at 2.61 Å and 2/3 at 4.09 Å) lies 43 meV per Co higher. The list leaves out further states, from +103 up.", "The best other state, which lay at +103 meV per Co in the rougher runs, has relaxed into a structure that differs from this one by a strain of up to 3.8% and shifts of up to 0.04 Å. A start with parallel spins that is relaxed from there reaches no clearly lower form."], "run_times": {"this_calculation": ["The learned potential PET-OMat, finite-difference Hessian to precondition DFT's relaxation, 11 runs: from 8 s (16 atoms) to 11 s (4 atoms) on 4 vCPUs, summing to 1.8 min."]}}], "notes_on_the_results": {"notes": ["Through its 3 Te, Co shares a face with 1 Co, and corners with 12 Co (Co–Te–Co 99 to 128°). That count leaves out Sb.", "The formation energy is relative to ferromagnetic fcc Co (lower in r²SCAN than its usual form), rhombohedral Sb and trigonal Te."]}, "run_times": {"relaxation_and_ground_state": ["The learned potential PET-OMat, first guess at the structure, which DFT may not use (4 atoms): 8 s on 4 vCPUs (AMD EPYC).", "Our DFT code, r²SCAN single point, 33 runs: from 4 s (4 atoms, 180 k-points, spin-polarised) to 39 s (8 atoms, 432 k-points, spin-polarised, light settings) on 4 vCPUs, summing to 10 min.", "Our DFT code, r²SCAN single point, 6 runs (spin-polarised): from 26 s (16 atoms, 288 k-points, light settings) to 80 s (8 atoms, 2,048 k-points) on 16 vCPUs (Intel Xeon), summing to 4.5 min.", "Our DFT code, r²SCAN relaxation, 6 runs (4 atoms): from 15 s (648 k-points, 6 steps) to 27 s (700 k-points, spin-polarised, 5 steps) on 4 vCPUs (Intel Xeon), summing to 2.2 min.", "Our DFT code, r²SCAN relaxation, 16 runs: from 13 s (8 atoms, 400 k-points, spin-polarised, 4 steps) to 44 s (4 atoms, 16×16×16 k-mesh, spin-polarised, 6 steps) on 16 vCPUs, summing to 6.3 min.", "Our DFT code, r²SCAN single point with band energies (4 atoms, 16×16×16 k-mesh, bands at 228 k-points, spin-polarised): 34 s on 16 vCPUs (Intel Xeon).", "Our DFT code, r²SCAN single point with density of states (4 atoms, 2,352 k-points, spin-polarised): 18 s on 4 vCPUs (AMD EPYC).", "Our DFT code, r²SCAN+SOC single point with density of states (4 atoms, 2,352 k-points): 45 s on 16 vCPUs (Intel Xeon).", "Together these used 4.1 vCPU-hours."]}}